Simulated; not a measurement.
{"formula": "Ba3In2O6", "space_group": "I4/mmm", "property": "phonon spectrum", "method": {"name": "harmonic phonons by finite displacements in r²SCAN", "program": "The DFT code for the forces and phonopy 4.13 for the interpolation, with our own scripts for the force constants and sums", "known_error": "In our tests of r²SCAN on insulators without moments, the highest optical frequency at Γ, without any longitudinal shift, was typically 1.3% from the measured one (91 crystals) and the entropy at 298 K 1.2% (62), with nine in ten within about 6 and 4%, but one soft polar mode was 30% too low."}, "notes": ["The force constants are from frozen waves at 10 distinct wavevectors, on a superlattice that is at least 11 Å across.", "The LO–TO splitting is from Born charges and ε∞ found by perturbation theory with r²SCAN.", "The optical frequencies at Γ are without the shift of the longitudinal modes.", "The sums over the modes are given whether or not the crystal survives to each temperature, and leave out anharmonicity and thermal expansion.", "An instability between the calculated wavevectors could be missed, as could a weak one to a uniform strain.", "The Debye temperature is that of a Debye spectrum with the same mean frequency, and can lie far from the usual one, which rests on the sound waves.", "The dispersion's lines are in the reciprocal axes of the conventional cell, and run from Γ up to the wave that doubles the primitive cell. At ζ = 0 the longitudinal modes have their shift for that direction.", "Wavevectors q are in the reciprocal axes of the conventional cell.", "The remaining notes are on the crystal's structure and ground state.", "The gap of an oxide of Zn, Cd, In or tetravalent Sn in r²SCAN is often half the real one."], "values": {"has_imaginary_modes": false, "highest_frequency_cm-1": 640, "optical_frequencies_at_gamma_cm-1": [60, 60, 76, 76, 101, 101, 113, 113, 123, 127, 138, 149, 152, 156, 156, 177, 177, 208, 239, 239, 255, 255, 273, 376, 532, 532, 533, 533, 559, 566], "highest_longitudinal_frequency_at_gamma_cm-1": 618, "frequencies_at_zone_boundary_cm-1": {"q = (0, 0, 1)": [37, 37, 39, 39, 68, 78, 78, 81, 98, 98, 120, 120, 136, 151, 154, 154, 165, 166, 177, 177, 208, 239, 239, 255, 255, 376, 381, 532, 532, 533, 533, 559, 618], "q = (1/2, 0, 1/2)": [62, 73, 73, 82, 83, 87, 88, 92, 119, 120, 121, 134, 144, 154, 167, 188, 188, 218, 230, 239, 244, 259, 266, 276, 315, 324, 368, 509, 510, 532, 536, 596, 601], "q = (1/2, 1/2, 0)": [67, 68, 77, 78, 83, 88, 90, 99, 108, 115, 121, 124, 142, 151, 152, 158, 162, 234, 238, 242, 247, 250, 252, 258, 259, 312, 316, 346, 395, 514, 514, 636, 640]}, "dispersion_cm-1": {"(ζ, 0, 0)": {"ζ = 0": [0, 0, 0, 60, 60, 76, 83, 101, 101, 113, 123, 127, 137, 138, 149, 152, 156, 173, 177, 177, 207, 239, 255, 255, 273, 348, 375, 532, 532, 533, 559, 566, 601], "ζ = 1/2": [65, 73, 73, 76, 84, 85, 88, 96, 119, 121, 123, 129, 146, 153, 167, 188, 188, 218, 230, 238, 245, 259, 266, 276, 315, 324, 368, 509, 510, 532, 536, 596, 601], "ζ = 1": [37, 37, 39, 39, 68, 78, 78, 81, 98, 98, 120, 120, 136, 151, 154, 154, 165, 166, 177, 177, 208, 239, 239, 255, 255, 376, 381, 532, 532, 533, 533, 559, 618]}, "(ζ, ζ, 0)": {"ζ = 0": [0, 0, 0, 60, 60, 76, 83, 101, 101, 113, 123, 127, 137, 138, 149, 152, 156, 173, 177, 177, 207, 239, 255, 255, 273, 348, 375, 532, 532, 533, 559, 566, 601], "ζ = 1/4": [49, 66, 73, 76, 77, 82, 94, 96, 112, 112, 113, 130, 148, 160, 162, 172, 185, 212, 221, 225, 226, 231, 232, 265, 322, 323, 380, 459, 461, 516, 530, 622, 628], "ζ = 1/2": [67, 68, 77, 78, 83, 88, 90, 99, 108, 115, 121, 124, 142, 151, 152, 158, 162, 234, 238, 242, 247, 250, 252, 258, 259, 312, 316, 346, 395, 514, 514, 636, 640]}, "(0, 0, ζ)": {"ζ = 0": [0, 0, 0, 60, 60, 76, 76, 101, 101, 113, 113, 127, 138, 142, 152, 156, 156, 172, 177, 177, 207, 239, 239, 255, 255, 375, 382, 532, 532, 533, 533, 559, 618], "ζ = 1/2": [19, 19, 38, 53, 53, 78, 78, 99, 99, 107, 117, 117, 136, 151, 155, 155, 155, 170, 177, 177, 208, 239, 239, 255, 255, 376, 381, 532, 532, 533, 533, 559, 618], "ζ = 1": [37, 37, 39, 39, 68, 78, 78, 81, 98, 98, 120, 120, 136, 151, 154, 154, 165, 166, 177, 177, 208, 239, 239, 255, 255, 376, 381, 532, 532, 533, 533, 559, 618]}}, "density_of_states": {"bin_width_cm-1": 40, "percent_of_modes": [1, 13, 17, 14, 8, 10, 10, 2, 3, 4, 1, 1, 5, 5, 1, 5]}, "mean_frequency_cm-1": 235, "mean_frequency_by_element_cm-1": {"Ba": 100, "In": 179, "O": 322}, "debye_temperature_of_the_mean_frequency_K": 451, "widest_gap_cm-1": 0, "zero_point_energy_meV_per_atom": 43.7, "vibrational_free_energy_meV_per_atom": {"50 K": 43, "100 K": 40, "200 K": 23, "298 K": -3, "600 K": -123, "1000 K": -340}, "vibrational_entropy_J_per_K_mol_atoms": {"50 K": 3.2, "100 K": 10.0, "200 K": 21.3, "298 K": 29.5, "600 K": 45.7, "1000 K": 58.1}, "isochoric_heat_capacity_J_per_K_mol_atoms": {"50 K": 6.5, "100 K": 13.1, "200 K": 19.3, "298 K": 21.8, "600 K": 24.0, "1000 K": 24.6}, "isochoric_specific_heat_at_298_K_J_per_g_K": 0.325, "mean_on_site_force_constant_N_per_m": {"Ba": 97, "In": 283, "O": 124}, "rms_displacement_along_one_axis_at_298_K_Å": {"Ba": 0.089, "In": 0.071, "O": 0.117}, "rms_displacement_along_one_axis_at_0_K_Å": {"Ba": 0.037, "In": 0.033, "O": 0.068}, "rms_displacement_by_axis_at_298_K_Å": {"Ba": {"c": 0.082, "perpendicular to c": 0.093}, "In": {"c": 0.075, "perpendicular to c": 0.069}, "O": {"c": 0.121, "perpendicular to c": 0.115}}}, "structure": {"cell": {"a": 4.203, "c": 21.653}, "sites": [["Ba", "2a", 0, 0, 0], ["Ba", "4e", 0, 0, 0.1831], ["In", "4e", 0, 0, 0.3977], ["O", "4e", 0, 0, 0.3016], ["O", "8g", 0, 0.5, 0.084]], "relaxed_in": "r²SCAN", "starting_structure": "a measured one from the Crystallography Open Database"}, "ground_state": {"method": "r²SCAN", "program": "dft", "energy_above_hull_meV_per_atom": 0, "magnetic_order": "none"}, "notes_on_the_results": {"notes": ["The zone's boundary is listed only where a wave doubles the cell. The softest mode there has 55% of its kinetic energy on Ba, 34% on In and 12% on O, and moves the atoms mostly perpendicular to c. Ba moves furthest.", "The spectrum has no gap wider than 6 cm⁻¹."]}, "run_times": {"this_property": ["r²SCAN single point (11 atoms, 256 k-points): 16 s on 4 vCPUs (AMD EPYC).", "r²SCAN single point, 68 runs: from 9 s (11 atoms, 256 k-points) to 53 s (44 atoms, 64 k-points) on 16 vCPUs (AMD EPYC), summing to 36 min.", "r²SCAN DFPT permittivity and Born charges with their ground state (11 atoms, 100 k-points, further k-points of its own for the field's response): 10 s on 16 vCPUs (AMD EPYC).", "phonopy, phonon spectrum and thermal properties from given force constants (11 atoms): 4 s on 4 vCPUs (AMD EPYC).", "phonopy, phonon density of states from given force constants (11 atoms): 3 s on 4 vCPUs (AMD EPYC).", "phonopy, phonon dispersion from given force constants (11 atoms): 3 s on 4 vCPUs (AMD EPYC).", "Together these used 9.8 vCPU-hours."]}}